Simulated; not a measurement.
{"formula": "Rb3U2S7", "space_group": "C2/m", "property": "relaxed structure and formation energy", "method": {"name": "r²SCAN+rVV10", "program": "dft", "known_error": "On compounds of Pa to Cm in our tests, with or without rVV10, it missed over 50 measured formation enthalpies by 0.07 to 0.08 eV per atom and 147 volumes by 2.2% on average. Its competing phases and elements may have used any of our builds. Put on one zero, their energies agreed within 0.13 meV per atom in nine of ten, but about one magnetic run in fifty ended in another state."}, "notes": ["A learned potential took the relaxation's first steps, and DFT finished it. No distortion of lower symmetry was looked for, except any that an order of spins or orbitals brings, so the crystal may be unstable against one.", "In our tests the cohesive energies of Th to Cm missed by up to 1 eV per atom.", "A label such as Rb1 counts that element's sites, in the structure's order.", "The formation energy is relative to bcc Rb, α-U and orthorhombic S₈.", "A partly filled 5f shell has several states in r²SCAN, and a calculation can end in one that is up to 0.1 eV per atom above the lowest, with another gap and another ranking of the magnetic orders. An order of the 5f electrons can distort a crystal far more here than it really does: in our tests it strained a cubic one by 3.5%.", "The moments on uranium are the spins alone, without the orbital moment, which opposes the spin and is usually as large or larger. The real moments on uranium, and their order, may be quite different, or they may vanish.", "Uranium has no stable isotope, so this crystal is radioactive.", "r²SCAN+rVV10 can choose the wrong magnetic order, or give one to a crystal that really has none."], "caution": "Some of these results are doubtful; see the notes after them.", "structure": {"cell": {"a": 10.421, "b": 10.308, "c": 12.948, "beta": 101.57}, "sites": [["Rb", "4g", 0, 0.2496, 0], ["Rb", "8j", 0.0959, 0.2479, 0.3841], ["U", "4i", 0.1988, 0, 0.7934], ["U", "4i", 0.3011, 0, 0.2034], ["S", "4i", 0.053, 0, 0.1995], ["S", "4i", 0.1535, 0, 0.5998], ["S", "4i", 0.2488, 0, 0.0017], ["S", "4i", 0.3516, 0, 0.3946], ["S", "4i", 0.4541, 0, 0.803], ["S", "8j", 0.2004, 0.2529, 0.8012]], "relaxed_in": "r²SCAN+rVV10", "before_relaxation": {"source": "a calculated one from the Alexandria database", "space_group": "Cmmm", "cell": {"a": 5.235, "b": 26.799, "c": 5.195}, "sites": [["Rb", "2a", 0, 0, 0], ["Rb", "4i", 0, 0.1848, 0], ["U", "4j", 0, 0.4022, 0.5], ["S", "2c", 0.5, 0, 0.5], ["S", "4i", 0, 0.4044, 0], ["S", "4j", 0, 0.0953, 0.5], ["S", "4j", 0, 0.3107, 0.5]]}}, "values": {"formation_energy_eV_per_atom": -1.524, "cohesive_energy_eV_per_atom": 4.53, "band_gap_eV": 0.68, "gap_is_direct": true, "least_direct_gap_eV": 0.68, "density_g_per_cm3": 4.66, "volume_Å3_per_atom": 28.39, "magnetic_order": "ferromagnetic", "kind_of_order_is_decided_in_this_method": false, "net_moment_μB_per_formula_unit": 1.0, "dimensions_of_bonding": 3, "is_polar": false, "nearest_neighbours_Å": {"U–S": 2.43, "Rb–S": 3.47}, "neighbours": {"Rb1": "12 S at 3.59 to 3.68 Å [RbS₁₂ cuboctahedron]", "Rb2": "10 S at 3.47 to 3.82 Å", "U1": "6 S (1 at 2.46, 2 at 2.61 and 3 at 2.64 Å) [US₆ octahedron]", "U2": "6 S at 2.43 to 2.58 Å [US₆ octahedron]", "S1, S3, S5 and S6": "2 U at 2.55 to 2.64 Å (176 to 179° apart) and 4 Rb at 3.47 to 3.68 Å", "S2 and S4": "1 U at 2.43 to 2.46 Å and 6 Rb at 3.66 to 3.82 Å"}, "shortest_distances_of_other_pairs_Å": {"Rb–Rb": 3.92}}, "notes_on_the_results": {"notes": ["Another state ties with parallel spins, which are shown by convention.", "The crystal's relaxation began in space group Cmmm with 12 atoms in the primitive cell, and didn't keep that symmetry.", "Through its 6 S, each U shares corners with 5 U (U–S–U 176 to 179°). That count leaves out Rb.", "No energy above the hull was calculated in this method.", "The magnetic order is undecided, since the lowest states are too close to rank with confidence. The spins lie 7.3 Å or more apart and hardly couple, so they would be paramagnetic at all but the lowest temperatures.", "The band gap is direct, at the zone-boundary point k = (0, 0, 0.5). Both edges of the gap belong to the majority spin. The conduction bands are as low at Γ, to within 0.01 eV. r²SCAN puts the filled 5f levels of uranium too high and the empty ones too low, so the real gap may be much wider than r²SCAN's. Here k is in the reciprocal axes of the conventional cell.", "The f electrons can settle in several states here, and a plain start needn't reach the lowest. So after a first relaxation and search of the magnetic orders, the DFT code searched for it, on coarse settings and with no symmetry imposed. The r²SCAN+rVV10 structure and order were then found again, starting from that search's orbitals. A lower state may still exist, as in a larger cell. Each search of the orbitals was also tried with a negligible U, of 10⁻⁶ eV, which can change where it ends. The crystal isn't compared with competing phases, since their orbitals weren't searched in that way. The ground state wasn't run with spin–orbit coupling, since such a run can't be started from chosen orbitals here."]}, "run_times": {"relaxation_and_ground_state": ["The learned potential PET-OMat, first guess at the structure, which DFT may not use (12 atoms): 12 s on 4 vCPUs (Intel Xeon).", "r²SCAN+rVV10 single point, 15 runs (spin-polarised): from 7 s (12 atoms, 30 k-points) to 32 s (24 atoms, 60 k-points, light settings) on 16 vCPUs, summing to 4.6 min.", "r²SCAN+rVV10 single point, 2 runs (12 atoms): 20 s (100 k-points, light settings) and 65 s (256 k-points, spin-polarised) on 4 vCPUs (Intel Xeon).", "r²SCAN+rVV10 single point (24 atoms, 147 k-points, spin-polarised): 4 s on one H100 GPU.", "r²SCAN+rVV10 relaxation (12 atoms, 100 k-points, spin-polarised, 8 steps): 14 min on 4 vCPUs (Intel Xeon Platinum 8175M).", "r²SCAN+rVV10 relaxation (24 atoms, 30 k-points, spin-polarised, 7 steps): 4.3 min on 16 vCPUs (Intel Xeon).", "r²SCAN+rVV10 search for the lowest filling of the orbitals, 2 runs (24 atoms, 4 k-points, spin-polarised, light settings): 4.1 to 4.4 min each on 8 vCPUs (Intel Xeon).", "r²SCAN+rVV10 search for the lowest filling of the orbitals, 4 runs (spin-polarised, light settings): from 3.5 min (24 atoms, 4 k-points) to 15 min (48 atoms, 3 k-points) on 4 vCPUs (Intel Xeon), summing to 35 min.", "r²SCAN+rVV10 single point (24 atoms, 30 k-points, spin-polarised): 5.1 min on 8 vCPUs (AMD EPYC).", "r²SCAN+rVV10 single point, 17 runs: from 2.6 min (24 atoms, 24 k-points, light settings) to 16 min (48 atoms, 15 k-points, spin-polarised, light settings) on 4 vCPUs (Intel Xeon), summing to 2.2 h.", "r²SCAN+rVV10 single point, 6 runs (48 atoms, spin-polarised): from 2.1 min (16 k-points, light settings) to 9.5 min (32 k-points) on 16 vCPUs (Intel Xeon), summing to 35 min.", "r²SCAN+rVV10 single point with band energies, 2 runs (24 atoms, 64 k-points, spin-polarised): 5.1 min (bands at 25 k-points) and 5.3 min (bands at 78 k-points) on 16 vCPUs (Intel Xeon).", "Together these used 28 vCPU-hours and 4 s of an H100."]}}